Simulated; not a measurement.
{"formula": "GdRh3C", "space_group": "Pm-3m", "property": "plasma frequency and Fermi velocity", "method": {"name": "r²SCAN", "program": "The DFT code and BoltzTraP2 26.3.1", "known_error": "In our tests on 28 metals, its plasma frequencies missed the measured ones by 13% in the median and were mostly too high, most of all in the magnets Fe and FeSn, at 1.7 and 2.6 times the measured."}, "notes": ["BoltzTraP2 interpolated the bands from 5984 irreducible k-points. The sums over the Fermi surface are at 300 K, without spin–orbit coupling. The plasma frequency is Drude's, unscreened. All electrons are taken to have one mean free path λ, which isn't calculated. Correlations that make electrons heavier are left out.", "These are the figures of the magnetic order that is given, and can change much with that order.", "The remaining notes are on the crystal's structure and ground state.", "r²SCAN can choose the wrong magnetic order in a metal."], "caution": "The crystal's structure or ground state is in some doubt; see the notes after the results.", "structure": {"cell": {"a": 4.166}, "sites": [["Gd", "1a", 0, 0, 0], ["Rh", "3c", 0, 0.5, 0.5], ["C", "1b", 0.5, 0.5, 0.5]], "relaxed_in": "r²SCAN", "starting_structure": "a calculated one from the Materials Project"}, "values": {"plasma_frequency_eV": 2.29, "rms_fermi_velocity_1e5_m_per_s": 5.13, "resistivity_times_mean_free_path_1e-16_ohm_m2": 57.1}, "ground_state": {"method": "r²SCAN", "program": "dft", "energy_above_hull_meV_per_atom": 7, "magnetic_order": "antiferromagnetic", "kind_of_order_is_decided_in_this_method": false}, "notes_on_the_results": {"notes": ["On their own k-mesh, these sums have 0.11 states per eV and atom at the Fermi level.", "The remaining notes are on the crystal's structure and ground state.", "The magnetic order is undecided, since the lowest states are too close to rank with confidence."]}, "run_times": {"this_property": ["r²SCAN single point with band energies (10 atoms, 9×9×9 k-mesh, bands at 29 k-points, spin-polarised): 32 s on 4 vCPUs (AMD EPYC).", "r²SCAN single point with band energies, 26 runs (10 atoms, 9×9×9 k-mesh, spin-polarised): from 9 s (bands at 56 k-points) to 35 s (bands at 544 k-points) on 16 vCPUs (AMD EPYC), summing to 12 min.", "BoltzTraP2, band interpolation and Boltzmann transport, 6 runs (10 atoms, 16 bands): from 7 s (29 irreducible k-points) to 1.8 min (2,168 irreducible k-points) on 4 vCPUs (AMD EPYC), summing to 3.0 min.", "BoltzTraP2, band interpolation and Boltzmann transport (10 atoms, 16 bands, 5,984 irreducible k-points): 7.1 min on 32 vCPUs (Intel Xeon).", "Together these used 7.1 vCPU-hours."]}}